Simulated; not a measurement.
{"formula": "RbNpO2(NO3)3", "space_group": "R-3c", "property": "magnetic ordering temperature, exchange couplings and magnons", "method": {"name": "r²SCAN+U (U = 1 eV on Np) fit to collinear orders' energies, with a classical Monte Carlo", "program": "The DFT code and UppASD 6.0.2", "known_error": "Our tests had too few crystals with such spins to give its error."}, "notes": ["These values belong to the calculated collinear order, which may well not be the real one, and another order would have others.", "The couplings are from the energies of collinear orders, with the relaxed crystal held. 10 runs were made, in cells of up to 64 atoms. The k-meshes have 12 to 27 points. The order's distortion, which is averaged out of the structure, is left out of these runs too. It lowers the calculated order, so the model can understate that order's stability and its ordering temperature.", "The remaining notes are on the crystal's structure and ground state.", "The ground state's moments on neptunium are the spins alone, without the orbital moments that spin–orbit coupling brings. The real moments on neptunium, and their order, may be quite different, or they may vanish.", "With spin–orbit coupling a gap in r²SCAN+U is usually too narrow, so it needn't be nearer the real one than the gap without.", "r²SCAN+U can choose the wrong magnetic order, or give one to a crystal that really has none."], "caution": "Some of these results are doubtful; see the notes after them.", "structure": {"cell": {"a": 9.376, "c": 18.852}, "sites": [["Rb", "6b", 0, 0, 0], ["Np", "6a", 0, 0, 0.25], ["N", "18e", 0.3102, 0, 0.25], ["O", "12c", 0, 0, 0.1576], ["O", "18e", 0.4395, 0, 0.25], ["O", "36f", 0.0295, 0.495, 0.9114]], "relaxed_in": "r²SCAN+U (U = 1 eV on Np)", "starting_structure": "a measured one from the Crystallography Open Database"}, "values": {"curie_temperature_K": null}, "ground_state": {"method": "r²SCAN+U", "program": "dft", "energy_above_hull_meV_per_atom": 0, "magnetic_order": "ferromagnetic", "kind_of_order_is_decided_in_this_method": false}, "notes_on_the_results": {"notes": ["The fit is too poor for any of the figures below to be given as a value. Such a misfit comes from couplings of more than two spins, from orbitals that are filled differently in different orders, or from longer couplings than could be fitted.", "They are fitted to E = −Σ J e·e over pairs of unit vectors, so a positive J favours parallel spins. There are 3 couplings, out to 9.4 Å, which take in those of longer bonds. Of the couplings, 1 is too small to tell from none, and taken as none. The fit misses the energies by 0.00 meV per spin, where those energies span 0.01 meV per spin. The spins are Np 1.0 μB, by the orders' net moments. Spin–orbit coupling is left out, and the functional describes the f moments of Np badly, so what follows may be far from the truth.", "No coupling reaches 0.01 meV, so its spins are as good as free, and there are no values.", "The remaining notes are on the crystal's structure and ground state.", "The magnetic order is undecided, since the lowest states are too close to rank with confidence.", "An order of the f orbitals strains the crystal by up to 0.3% and shifts atoms by up to 0.02 Å, which is averaged out in the structure that is given."]}, "run_times": {"this_property": ["r²SCAN+U single point, 8 runs (64 atoms, spin-polarised): from 40 s (12 k-points) to 1.9 min (15 k-points) on 16 vCPUs (AMD EPYC), summing to 9.9 min.", "r²SCAN+U single point, 2 runs (32 atoms, 3×3×3 k-mesh, spin-polarised): 68 s to 1.9 min each on 4 vCPUs (AMD EPYC).", "Together these used 2.8 vCPU-hours."]}}